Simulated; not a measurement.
{"formula": "SrAu4GaAl8", "space_group": "P4mm", "property": "relaxed structure and formation energy", "method": {"name": "r²SCAN", "program": "our DFT code", "known_error": "On alloys and other crystals with few anions or none in our tests, it missed measured formation enthalpies by 0.05 eV per atom and volumes by 1.5% on average. Its competing phases and elements may have used any of our builds. Put on one zero, their energies agreed within 0.13 meV per atom in nine of ten, but about one magnetic run in fifty ended in another state."}, "notes": ["A learned potential took the relaxation's first steps, and DFT finished it. No distortion of lower symmetry was looked for, except any that an order of spins or orbitals brings, so the crystal may be unstable against one.", "The values with spin–orbit coupling rest on a further run, with no atom moved. All the others leave it out. In our tests on six compounds, our DFT code and VASP differed by 0.01 eV per atom on average in the coupling's effect on the formation energy.", "The hull is built from a list of measured and predicted phases of these elements, in the same method. Most of those were relaxed by a learned potential and then loosely by DFT, which in a few left the potential's cell as it was.", "In our tests the cohesive energies of 22 transition metals missed by 0.4 eV per atom on average, and a compound carries its elements' errors in proportion.", "The states at the Fermi level are averaged over about 0.1 eV.", "A label such as Au1 counts that element's sites, in the structure's order.", "The formation energy is relative to fcc Sr (ferromagnetic in r²SCAN, unlike the real metal; the moments lower that metal by about 8 meV per Sr atom), fcc Au, α-Ga and fcc Al.", "Our list of phases has no other structure of this formula, so none was compared."], "structure": {"cell": {"a": 4.28, "c": 14.585}, "sites": [["Sr", "1a", 0, 0, 0], ["Au", "1a", 0, 0, 0.2937], ["Au", "1a", 0, 0, 0.7013], ["Au", "1b", 0.5, 0.5, 0.4976], ["Au", "1b", 0.5, 0.5, 0.9047], ["Ga", "1b", 0.5, 0.5, 0.0842], ["Al", "2c", 0.5, 0, 0.1917], ["Al", "2c", 0.5, 0, 0.3957], ["Al", "2c", 0.5, 0, 0.6003], ["Al", "2c", 0.5, 0, 0.8033]], "relaxed_in": "r²SCAN", "before_relaxation": {"source": "a calculated one, made by putting other elements into a structure from the Materials Project or the Crystallography Open Database and relaxing it with the learned potential PET-OMat", "space_group": "P4mm", "cell": {"a": 4.329, "c": 14.573}, "sites": [["Sr", "1a", 0, 0, 0], ["Au", "1a", 0, 0, 0.2926], ["Au", "1a", 0, 0, 0.6998], ["Au", "1b", 0.5, 0.5, 0.4962], ["Au", "1b", 0.5, 0.5, 0.9016], ["Ga", "1b", 0.5, 0.5, 0.0827], ["Al", "2c", 0.5, 0, 0.1906], ["Al", "2c", 0.5, 0, 0.3949], ["Al", "2c", 0.5, 0, 0.5985], ["Al", "2c", 0.5, 0, 0.8021]]}}, "values": {"formation_energy_eV_per_atom": -0.531, "energy_above_hull_meV_per_atom": 0, "cohesive_energy_eV_per_atom": 3.89, "band_gap_eV": 0.0, "states_at_fermi_level_per_eV_per_atom": 0.3, "unenhanced_sommerfeld_coefficient_mJ_per_K2_per_mol_of_atoms": 0.71, "density_g_per_cm3": 7.22, "volume_Å3_per_atom": 19.09, "magnetic_order": "none", "formation_energy_with_spin_orbit_eV_per_atom": -0.568, "band_gap_with_spin_orbit_eV": 0.0, "states_at_fermi_level_with_spin_orbit_per_eV_per_atom": 0.28, "dimensions_of_bonding": 3, "is_polar": true, "nearest_neighbours_Å": {"Au–Al": 2.6, "Au–Ga": 2.62, "Sr–Ga": 3.27}, "neighbours": {"Sr": "4 Ga at 3.27 Å, 4 Au at 3.33 Å and 8 Al (4 at 3.52 and 4 at 3.58 Å)", "Au1, Au2 and Au3": "8 Al at 2.60 to 2.61 Å [cube]", "Au4": "4 Al at 2.60 Å, 1 Ga at 2.62 Å and 4 Sr at 3.33 Å", "Ga": "1 Au at 2.62 Å, 4 Al at 2.65 Å and 4 Sr at 3.27 Å", "Al1": "2 Au at 2.61 Å, 2 Ga at 2.65 Å, 5 Al (1 at 2.98 and 4 at 3.03 Å) and 2 Sr at 3.52 Å", "Al2 and Al3": "4 Au at 2.60 to 2.61 Å and 6 Al at 2.96 to 3.03 Å", "Al4": "4 Au (2 at 2.60 and 2 at 2.61 Å), 5 Al (1 at 2.96 and 4 at 3.03 Å) and 2 Sr at 3.58 Å"}, "lowest_mixture_of_other_formulas": [{"formula": "AuAl2", "space_group": "Fm-3m", "share_of_atoms": 0.616, "formation_energy_eV_per_atom": -0.483, "structure_is_from": "the Materials Project"}, {"formula": "Sr4Au9Al13", "space_group": "P-6m2", "share_of_atoms": 0.232, "formation_energy_eV_per_atom": -0.638, "structure_is_by_analogy": true}, {"formula": "SrGa2Al2", "space_group": "I4/mmm", "share_of_atoms": 0.112, "formation_energy_eV_per_atom": -0.433, "structure_is_from": "the Materials Project"}, {"formula": "SrGa2", "space_group": "P6/mmm", "share_of_atoms": 0.04, "formation_energy_eV_per_atom": -0.602, "structure_is_from": "the Materials Project"}], "energy_above_that_mixture_meV_per_atom": -13}, "notes_on_the_results": {"notes": ["No moments survive from a start with parallel spins."]}, "run_times": {"relaxation_and_ground_state": ["The learned potential PET-MAD, first guess at the structure, which DFT may not use (14 atoms): 15 s on 4 vCPUs (Intel Xeon).", "Our DFT code, r²SCAN single point, 4 runs (14 atoms): from 14 s (128 k-points, light settings) to 27 s (128 k-points, spin-polarised, light settings) on 4 vCPUs (AMD EPYC), summing to 82 s.", "Our DFT code, r²SCAN relaxation, 2 runs (14 atoms): 12 s (144 k-points, 5 steps) and 16 s (324 k-points, 4 steps) on 16 vCPUs (AMD EPYC).", "Our DFT code, r²SCAN single point with band energies (14 atoms, 243 k-points, bands at 102 k-points): 18 s on 16 vCPUs (AMD EPYC).", "Our DFT code, r²SCAN single point with density of states (14 atoms, 98 k-points, 784-point k-mesh for the density of states): 15 s on 16 vCPUs (AMD EPYC).", "Our DFT code, r²SCAN+SOC single point with density of states (14 atoms, 98 k-points, 784-point k-mesh for the density of states): 39 s on 16 vCPUs (AMD EPYC).", "Together these used 33 vCPU-minutes."]}}